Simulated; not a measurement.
{"formula": "Rh6PtZn", "space_group": "C2/m", "property": "plasma frequency and Fermi velocity", "method": {"name": "r²SCAN", "program": "The DFT code and BoltzTraP2 26.3.1", "known_error": "In our tests on 28 metals, its plasma frequencies missed the measured ones by 13% in the median and were mostly too high, most of all in the magnets Fe and FeSn, at 1.7 and 2.6 times the measured."}, "notes": ["BoltzTraP2 interpolated the bands from 12751 irreducible k-points. The sums over the Fermi surface are at 300 K, without spin–orbit coupling. The plasma frequency is Drude's, unscreened. All electrons are taken to have one mean free path λ, which isn't calculated. Correlations that make electrons heavier are left out."], "values": {"plasma_frequency_eV": 3.55, "rms_fermi_velocity_1e5_m_per_s": 2.5, "resistivity_times_mean_free_path_1e-16_ohm_m2": 10.9, "lowest_plasma_frequency_eV": 3.15, "highest_plasma_frequency_eV": 3.77, "resistivity_times_mean_free_path_along_best_axis_1e-16_ohm_m2": 9.58, "resistivity_times_mean_free_path_along_worst_axis_1e-16_ohm_m2": 13.4}, "structure": {"cell": {"a": 8.504, "b": 3.826, "c": 7.638, "beta": 116.78}, "sites": [["Rh", "4i", 0.2456, 0, 0.8685], ["Rh", "4i", 0.2518, 0, 0.3793], ["Rh", "4i", 0.4995, 0, 0.7497], ["Pt", "2a", 0, 0, 0], ["Zn", "2c", 0, 0, 0.5]], "relaxed_in": "r²SCAN", "starting_structure": "a calculated one from the Alexandria database"}, "ground_state": {"method": "r²SCAN", "program": "dft", "energy_above_hull_meV_per_atom": 51, "magnetic_order": "none"}, "notes_on_the_results": {"notes": ["The plasma frequency is 3.77 eV at 8° from [10−1], 3.69 along b and 3.15 along [101], with a root mean square of 3.55. On their own k-mesh, these sums have 1.07 states per eV and atom at the Fermi level.", "The resistivity times λ is 9.58 × 10⁻¹⁶ Ω m² at 7° from [10−1], 10.4 along b and 13.4 along [101], with a harmonic mean of 10.9."]}, "run_times": {"this_property": ["r²SCAN single point with band energies, 23 runs (8 atoms, 400 k-points): from 9 s (bands at 202 k-points) to 21 s (bands at 1,159 k-points) on 16 vCPUs, summing to 6.0 min.", "BoltzTraP2, band interpolation and Boltzmann transport, 3 runs (8 atoms): from 4 s (8 bands, 202 irreducible k-points) to 11 s (9 bands, 1,440 irreducible k-points) on 4 vCPUs (AMD EPYC), summing to 20 s.", "BoltzTraP2, band interpolation and Boltzmann transport, 2 runs (8 atoms, 9 bands): 62 s (4,437 irreducible k-points) and 7.9 min (12,751 irreducible k-points) on 32 vCPUs.", "Together these used 6.4 vCPU-hours."]}}